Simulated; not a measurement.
{"formula": "ZrRhBi", "space_group": "F-43m", "property": "surface energy and band edges", "of": {"face": "(1 1 0)", "termination": "ZrRhBi, with ZrRhBi at 2.27 Å beneath it as cut"}, "method": {"name": "r²SCAN on a slab, with HSE06 for the band edges that are marked so", "program": "dft", "known_error": "In our tests on ten faces, ionisation energies were on average 0.4 eV off in HSE06 and 0.8 in r²SCAN, and up to 1.1 and 1.7 too low (MgO), and seven faces' affinities 0.3 and 0.4 eV off on average, and up to 0.9 and 1.2; the surface energy is untested."}, "notes": ["The band edges are the crystal's own, and leave out the face's states in the gap.", "The cut breaks 13.8 Zr–Bi (3.20 Å), 6.9 Rh–Bi (2.77 Å) and 6.9 Zr–Rh (2.77 Å) bonds per nm², for the two new faces together.", "The slab is bare and stoichiometric. A learned potential (PET-OMat) chose its cut and starting positions, from which r²SCAN relaxed it, with its middle held. A reconstruction may have been missed."], "caution": "The crystal's structure or ground state is in some doubt; see the notes after the results.", "structure": {"cell": {"a": 6.406}, "sites": [["Zr", "4a", 0, 0, 0], ["Rh", "4c", 0.25, 0.25, 0.25], ["Bi", "4b", 0.5, 0.5, 0.5]], "relaxed_in": "r²SCAN", "starting_structure": "a calculated one, made by putting other elements into a structure from the Materials Project or the Crystallography Open Database and relaxing it with the learned potential PET-OMat", "slab": {"atoms": 30, "thickness_A": 22.6, "surface_cell": {"a": 4.53, "b": 6.41, "gamma": 90.0}}}, "values": {"surface_energy_J_per_m2": 1.47, "ionisation_energy_eV": 4.15, "electron_affinity_eV": 3.0, "ionisation_energy_hse06_eV": 4.21, "electron_affinity_hse06_eV": 2.87, "gap_at_face_eV": 0.3, "filled_surface_states_above_valence_top_eV": 0.14, "empty_surface_states_below_conduction_bottom_eV": 0.71, "tensile_surface_stress_averaged_over_directions_N_per_m": 1.6, "outer_atoms_move_out_from_slab_middle_A": {"Zr": -0.18, "Rh": -0.19, "Bi": 0.26}}, "ground_state": {"method": "r²SCAN", "program": "dft", "energy_above_hull_meV_per_atom": 0, "magnetic_order": "none"}, "notes_on_the_results": {"notes": ["The band edges in HSE06 rest on its gap for the crystal, of 1.34 eV. In our tests on eight semiconductors of Ru or Ir, HSE06's gaps were 0.3 eV wider than measured on average, and r²SCAN's were the nearer in six.", "The values leave out spin–orbit coupling, which takes the crystal's gap from 1.14 to 1.08 eV, and can move both band edges.", "The remaining notes are on the crystal's structure and ground state.", "Spin–orbit coupling narrows the gap in r²SCAN little, if at all. In our tests on such compounds of Pb, Bi or Po, that gap was typically 20 to 30% narrower than HSE06's, which may itself be too wide."]}, "run_times": {"this_property": ["The learned potential PET-OMat, first guess at the structure, which DFT may not use (3 atoms): 8 s on 4 vCPUs (AMD EPYC).", "The learned potential PET-OMat, screening and relaxations of candidate slabs, 3 runs (at most 128 atoms): from 27 s (1 face) to 63 s (8 faces) on 16 vCPUs (AMD EPYC), summing to 2.1 min.", "r²SCAN relaxation in a fixed cell, 5 runs (cell with vacuum): from 9 s (12 atoms, 64 k-points, 4 steps) to 44 s (42 atoms, 16 k-points, 4 steps) on 16 vCPUs, summing to 1.9 min.", "r²SCAN relaxation in a fixed cell, 2 runs (cell with vacuum, 5 steps): 26 s (12 atoms, 16 k-points) and 45 s (30 atoms, 9 k-points) on 4 vCPUs (Intel Xeon).", "r²SCAN single point, 11 runs: from 5 s (3 atoms, 175 k-points) to 90 s (21 atoms, 35 k-points, cell with vacuum) on 4 vCPUs, summing to 5.3 min.", "r²SCAN single point, 4 runs (cell with vacuum): from 21 s (18 atoms, 144 k-points) to 36 s (42 atoms, 25 k-points) on 16 vCPUs (AMD EPYC), summing to 1.7 min.", "r²SCAN single point with band energies, 2 runs (cell with vacuum): 53 s (30 atoms, 35 k-points, bands at 22 k-points) and 53 s (42 atoms, 25 k-points, bands at 16 k-points) on 16 vCPUs (AMD EPYC).", "r²SCAN single point with band energies, 2 runs (3 atoms, bands at 1 k-point): 4 s (5×5×5 k-mesh) and 5 s (6×6×6 k-mesh) on 4 vCPUs (AMD EPYC).", "HSE06 single point with band energies (3 atoms, 6×6×6 k-mesh, bands at 1 k-point): 13 s on 16 vCPUs (AMD EPYC).", "HSE06 single point, 3 runs (cell with vacuum): from 35 s (12 atoms, 25 k-points) to 78 s (30 atoms, 9 k-points) on 16 vCPUs (AMD EPYC), summing to 3.1 min.", "Together these used 3.3 vCPU-hours.", "These runs were for 3 cuts of its faces together."]}}